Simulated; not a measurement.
{"material": "amorphous SiO₂/largely crystalline HfO₂ with an oxide layer of Ce, at 3.6×10¹⁴ cations/cm²", "family": "thinner and thicker dipole layers between amorphous silica and largely crystalline hafnia", "design": {"dopant": "Ce", "codopant": null, "share": 50, "cations": 4}, "added_cations_1e14_per_cm2": {"Ce": 3.63}, "method": "Learned potentials made this structure. NEP89 quenched the two films, and PET-MAD relaxed them, and then, with every mass set to 25 u, melted the middle of the stack at 5000 K, held it at 3200 K for 4.5 ps, cooled it to 1400 K in 9 ps and then to 100 K, and relaxed it. r²SCAN at 500 eV (PAW, Γ point, dipole correction) then relaxed it for up to 12 steps, towards 0.12 eV/Å. Atoms tagged 0 stayed where the potentials put them, and those tagged 2 moved as one body. The undoped stacks' and crystalline oxides' values were calculated beforehand in the DFT code, with the same PAW files. A threshold shift is the vacuum step of a blank, which is the same stack with a layer of HfO₂, less this stack's. The blank's layer has as many cations as this one. What HSE06 adds to the blank is taken from a blank with eight. No cell was tested for whether bonds still join the silica to the hafnia.", "check_against_measurements": "At this dose the method failed its check. With La, Al and Y, mean shifts from the blank were 0.165 V off, where predicting no shift gives 0.166, though the three came out in the measured order. From the stack with no layer, which wasn't the check's zero, they were 0.05 V off. The measured values were interpolated or scaled from other doses, and the other elements and quantities are unchecked at this one. No measured shift was compared for Ce.", "limits": "There is no silicon channel, gate metal or fixed charge, and the layer was put at the interface by hand. The potentials have no explicit long-range electrostatics. PET-MAD's energies favour large dipoles more than r²SCAN's do, so it probably exaggerates differences between layers. The slab's free faces can set its gap. The melt's height is fixed by an assumed volume for each oxide, which the added thickness mostly repeats.", "note": "This is one small glass. Its step scatters from glass to glass by 0.6 to 1.2 V, depending on the layer, so only the mean of many is a prediction. A state's shares are as the DFT code divides it among the atoms, and another division would give other shares.", "zero_of_the_shifts": "The blank only adds HfO₂ to HfO₂, which should shift nothing, yet its vacuum step lies 0.21 ± 0.05 V from that of the stack with no layer, for an unknown cause. So the zero of these shifts is unsure by about that much, and those from the blank were mostly more negative than the measured ones.", "threshold_shift_of_all_cells_V": {"mean": -0.343, "standard_error": 0.061, "cells": 125, "mean_from_the_stack_with_no_layer": -0.133}, "r2SCAN": {"vacuum_step_hafnia_less_silica_eV": -1.272, "slab_gap_eV": 1.331, "highest_filled_state_shares": {"O": 0.93, "Si": 0.0, "Hf": 0.06, "Ce": 0.01}, "lowest_empty_state_shares": {"O": 0.03, "Si": 0.0, "Hf": 0.0, "Ce": 0.97}, "threshold_shift_V": -0.613, "largest_force_left_eV_per_angstrom": 0.81, "dopants": {"Ce": {"effective_coordination_number": 4.4, "oxygen_bond_angstrom": 2.235, "share_of_its_oxygens_on_Si": 0.53, "share_of_its_oxygens_on_Hf": 0.47}}, "Si_O_Si_bridges": 41, "oxygens_on_one_Si": 15, "O_O_bonds": 0}, "structure_from_the_learned_potentials": {"cell_angstrom": [10.5, 10.5, 29.0], "elements": "O O Si O Si Si Si O O O O Si O O O O O O O Si O Si O Si O Si Si O O Si O Si O O O O O Si O O Si O Si Si O O Si O O O O Si Si O O O Si O Si O O O O O O O O Si O Si Si O Hf O O Hf O Hf O O Hf O Hf O O O O O Hf Hf O O Hf O O O O Hf O O Hf O O O O O O O Hf Hf O O O O Hf O Hf O Hf Hf O O Hf Hf Hf O O Hf O O Hf O Hf O O O O Hf O Hf O O O O O Ce O O O Ce Ce O Ce O O O", "tags": "011100011011011010010101011011011011110001000101111110110001100010011101221111111222212112211211212112111122122121222221122211212222211122112121111111111111", "positions_angstrom": [[1.367, 3.552, 9.414], [0.526, 1.988, 11.265], [6.739, 5.055, 9.934], [8.46, 1.18, 15.804], [2.68, 0.043, 7.619], [1.785, 3.06, 7.918], [7.221, 2.867, 6.303], [6.085, 7.415, 12.962], [8.754, 8.562, 11.17], [1.906, 1.447, 7.851], [6.552, 9.984, 11.957], [5.07, 6.959, 11.78], [5.672, 4.278, 9.006], [1.76, 9.934, 14.519], [4.127, 5.797, 12.429], [3.459, 10.0, 8.965], [4.667, 3.388, 13.567], [0.466, 3.497, 6.993], [2.461, 7.602, 8.945], [3.645, 2.317, 12.815], [6.526, 1.433, 5.902], [0.839, 8.67, 14.046], [8.234, 2.994, 7.655], [7.806, 9.881, 10.933], [9.153, 5.465, 6.925], [4.178, 4.968, 13.826], [9.794, 1.54, 12.202], [6.089, 9.77, 7.136], [8.869, 0.558, 11.304], [5.551, 0.067, 13.13], [8.081, 5.749, 9.244], [10.396, 8.516, 11.066], [2.957, 3.017, 11.517], [5.876, 3.805, 6.516], [4.479, 1.024, 12.35], [0.221, 6.924, 10.904], [5.991, 6.284, 10.642], [1.448, 3.282, 10.996], [10.291, 7.312, 8.238], [7.688, 7.738, 7.713], [4.943, 3.433, 7.826], [10.442, 1.056, 13.605], [8.811, 6.591, 8.046], [9.366, 3.856, 6.773], [3.839, 0.305, 6.471], [4.051, 8.084, 11.078], [5.399, 0.698, 6.868], [0.831, 4.549, 11.793], [8.761, 5.342, 11.819], [7.286, 4.426, 13.778], [1.879, 7.47, 14.348], [10.309, 5.78, 11.948], [7.916, 4.043, 12.343], [5.242, 8.067, 8.926], [6.987, 3.867, 11.038], [2.478, 1.89, 13.837], [3.756, 8.474, 9.497], [8.5, 3.417, 5.383], [6.584, 8.789, 8.303], [3.317, 4.78, 18.313], [10.227, 6.344, 13.458], [1.533, 9.385, 7.323], [3.312, 3.668, 7.616], [7.314, 9.8, 9.352], [6.342, 1.047, 14.155], [0.505, 9.265, 9.715], [5.182, 1.82, 8.058], [1.331, 0.973, 14.479], [8.839, 2.766, 12.594], [4.79, 5.631, 18.647], [1.046, 8.33, 8.501], [0.574, 9.003, 12.434], [8.447, 9.781, 22.082], [4.949, 0.716, 23.609], [10.297, 3.973, 17.934], [10.347, 8.311, 19.44], [1.437, 4.229, 20.031], [9.87, 2.596, 16.359], [8.523, 9.209, 19.949], [4.92, 4.364, 19.986], [1.448, 0.448, 18.14], [10.194, 5.649, 21.801], [1.442, 4.53, 22.086], [3.197, 0.393, 21.798], [3.195, 5.64, 21.791], [5.041, 6.93, 19.743], [10.197, 0.398, 21.79], [6.945, 8.309, 15.476], [1.033, 5.562, 14.857], [6.696, 7.116, 23.183], [1.444, 0.715, 23.611], [0.051, 3.825, 15.024], [3.398, 8.226, 19.29], [1.442, 3.157, 23.56], [4.254, 7.016, 17.559], [5.065, 5.78, 14.932], [4.941, 3.158, 23.564], [1.23, 5.495, 18.433], [3.194, 3.114, 21.604], [6.515, 9.826, 17.877], [6.617, 3.059, 19.355], [8.444, 5.969, 23.617], [1.487, 9.614, 19.842], [10.114, 1.36, 18.036], [9.84, 8.713, 14.791], [8.142, 1.852, 19.629], [10.195, 8.372, 21.604], [6.695, 8.37, 21.6], [8.311, 5.476, 17.865], [10.196, 7.119, 23.189], [4.946, 5.967, 23.606], [3.15, 1.676, 17.919], [10.197, 3.122, 21.603], [5.942, 2.091, 17.451], [3.196, 7.114, 23.179], [3.196, 8.366, 21.595], [10.197, 1.865, 23.184], [6.697, 0.397, 21.792], [6.697, 1.863, 23.188], [4.865, 0.527, 18.278], [1.735, 7.137, 19.464], [8.447, 0.715, 23.61], [1.446, 9.78, 22.082], [3.196, 1.863, 23.188], [9.952, 2.704, 19.558], [4.942, 1.821, 19.803], [8.445, 8.41, 23.556], [3.149, 3.007, 19.508], [4.945, 8.408, 23.553], [8.448, 3.157, 23.558], [4.945, 4.526, 22.085], [6.697, 5.645, 21.794], [8.446, 4.532, 22.088], [3.293, 9.632, 17.802], [4.755, 9.494, 14.075], [8.333, 4.371, 19.785], [1.448, 8.409, 23.555], [4.947, 9.78, 22.082], [4.906, 9.595, 19.91], [6.702, 8.473, 19.421], [1.448, 5.968, 23.612], [10.429, 9.291, 17.705], [6.691, 3.118, 21.607], [8.068, 3.637, 16.741], [8.701, 6.13, 15.943], [8.528, 9.566, 16.455], [7.547, 7.294, 18.162], [2.697, 4.736, 14.347], [6.206, 4.963, 18.048], [6.672, 2.662, 15.449], [7.867, 6.762, 14.214], [1.057, 1.332, 16.036], [4.602, 7.881, 15.424], [9.914, 6.452, 18.796], [1.324, 6.152, 16.644], [1.401, 1.783, 19.687]]}, "structure_after_r2SCAN": {"cell_angstrom": [10.5, 10.5, 29.0], "elements": "O O Si O Si Si Si O O O O Si O O O O O O O Si O Si O Si O Si Si O O Si O Si O O O O O Si O O Si O Si Si O O Si O O O O Si Si O O O Si O Si O O O O O O O O Si O Si Si O Hf O O Hf O Hf O O Hf O Hf O O O O O Hf Hf O O Hf O O O O Hf O O Hf O O O O O O O Hf Hf O O O O Hf O Hf O Hf Hf O O Hf Hf Hf O O Hf O O Hf O Hf O O O O Hf O Hf O O O O O Ce O O O Ce Ce O Ce O O O", "tags": "011100011011011010010101011011011011110001000101111110110001100010011101221111111222212112211211212112111122122121222221122211212222211122112121111111111111", "positions_angstrom": [[1.367, 3.552, 9.414], [0.405, 2.241, 11.352], [6.731, 5.079, 9.922], [8.434, 1.547, 15.689], [2.68, 0.043, 7.619], [1.785, 3.06, 7.918], [7.221, 2.867, 6.303], [5.924, 7.464, 13.013], [8.772, 8.528, 11.196], [1.906, 1.447, 7.851], [6.702, 10.007, 12.055], [5.029, 6.952, 11.762], [5.672, 4.278, 9.006], [1.689, 9.985, 14.617], [4.103, 5.77, 12.399], [3.459, 10.0, 8.965], [4.699, 3.31, 13.382], [0.466, 3.497, 6.993], [2.461, 7.602, 8.945], [3.689, 2.207, 12.676], [6.526, 1.433, 5.902], [0.845, 8.747, 13.969], [8.234, 2.994, 7.655], [7.858, 9.879, 10.918], [9.153, 5.465, 6.925], [4.246, 4.857, 13.741], [9.733, 1.554, 12.199], [6.089, 9.77, 7.136], [8.982, 0.525, 11.19], [5.613, 0.123, 13.139], [8.081, 5.749, 9.244], [10.423, 8.52, 11.048], [3.007, 2.857, 11.367], [5.876, 3.805, 6.516], [4.577, 0.968, 12.19], [0.288, 6.951, 10.814], [6.028, 6.325, 10.664], [1.519, 3.33, 10.991], [10.291, 7.312, 8.238], [7.688, 7.738, 7.713], [4.943, 3.433, 7.826], [10.438, 1.042, 13.558], [8.811, 6.591, 8.046], [9.366, 3.856, 6.773], [3.839, 0.305, 6.471], [4.025, 8.079, 11.072], [5.399, 0.698, 6.868], [1.257, 4.714, 11.806], [9.205, 4.892, 11.466], [7.547, 4.724, 13.599], [1.936, 7.541, 14.119], [10.512, 5.734, 11.807], [8.06, 4.036, 12.241], [5.242, 8.067, 8.926], [6.989, 3.932, 11.044], [2.531, 1.813, 13.722], [3.756, 8.474, 9.497], [8.5, 3.417, 5.383], [6.584, 8.789, 8.303], [3.231, 5.277, 18.149], [10.221, 6.36, 13.268], [1.533, 9.385, 7.323], [3.312, 3.668, 7.616], [7.314, 9.8, 9.352], [6.252, 1.13, 14.234], [0.505, 9.265, 9.715], [5.182, 1.82, 8.058], [1.313, 1.04, 14.449], [8.565, 2.564, 12.671], [4.724, 6.085, 18.386], [1.046, 8.33, 8.501], [0.635, 9.08, 12.362], [8.351, 10.357, 21.944], [4.853, 1.292, 23.471], [10.196, 4.463, 17.781], [10.212, 8.815, 19.294], [1.333, 4.768, 19.873], [9.796, 2.959, 16.271], [8.412, 9.709, 19.79], [4.836, 4.937, 19.834], [1.4, 0.964, 18.037], [10.099, 6.225, 21.662], [1.347, 5.106, 21.948], [3.101, 0.969, 21.659], [3.1, 6.216, 21.653], [4.815, 7.506, 19.348], [10.101, 0.974, 21.651], [7.053, 8.6, 15.244], [1.119, 5.629, 14.657], [6.601, 7.692, 23.044], [1.349, 1.291, 23.472], [0.01, 3.987, 14.787], [3.206, 8.858, 19.364], [1.346, 3.733, 23.422], [4.482, 7.155, 17.01], [5.255, 5.495, 14.818], [4.846, 3.734, 23.426], [1.128, 5.991, 18.26], [3.099, 3.69, 21.466], [6.426, 10.283, 17.71], [6.551, 3.566, 19.246], [8.348, 6.545, 23.478], [1.364, 10.119, 19.739], [10.077, 1.857, 17.968], [9.823, 8.714, 14.626], [8.087, 2.392, 19.515], [10.1, 8.948, 21.465], [6.6, 8.946, 21.461], [8.248, 5.911, 17.739], [10.101, 7.695, 23.05], [4.85, 6.543, 23.467], [3.08, 2.195, 17.777], [10.101, 3.698, 21.464], [5.887, 2.534, 17.288], [3.101, 7.69, 23.041], [3.1, 8.942, 21.457], [10.102, 2.441, 23.046], [6.602, 0.973, 21.654], [6.601, 2.439, 23.049], [4.784, 1.03, 18.142], [1.65, 7.671, 19.195], [8.352, 1.291, 23.472], [1.35, 10.356, 21.943], [3.101, 2.439, 23.05], [9.905, 3.246, 19.45], [4.867, 2.36, 19.649], [8.35, 8.986, 23.417], [3.078, 3.538, 19.372], [4.85, 8.984, 23.415], [8.352, 3.733, 23.42], [4.85, 5.101, 21.947], [6.601, 6.221, 21.656], [8.351, 5.108, 21.949], [3.171, 10.136, 17.802], [4.714, 9.572, 13.992], [8.279, 4.901, 19.67], [1.352, 8.985, 23.416], [4.852, 10.355, 21.943], [4.858, 10.148, 19.799], [6.613, 8.976, 19.238], [1.352, 6.544, 23.473], [10.266, 9.754, 17.553], [6.595, 3.694, 21.468], [8.009, 3.999, 16.608], [8.695, 6.427, 15.823], [8.392, 9.87, 16.258], [7.487, 7.782, 17.989], [2.806, 4.719, 14.402], [6.192, 5.386, 17.946], [6.646, 2.999, 15.291], [8.035, 7.045, 14.048], [0.999, 1.597, 15.936], [4.484, 7.726, 14.986], [9.836, 6.957, 18.622], [1.266, 6.371, 16.397], [1.37, 2.304, 19.585]]}, "run_times": ["melt and quench of 2 cells with the learned potential PET-MAD, 64 runs (156 atoms): 2,606 to 5,207 s each on 4 vCPUs (AMD EPYC, Intel Xeon).", "r²SCAN relaxation, 128 runs (156 atoms): 310 to 4,120 s each on 16 vCPUs (AMD EPYC, Intel Xeon).", "HSE06 single point, 4 runs (156 atoms): 414 to 1,351 s each on 16 vCPUs (AMD EPYC)."]}